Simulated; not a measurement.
{"formula": "RbBiGeS4", "space_group": "P2_1/c", "property": "the gap and the moments in a hybrid functional", "method": {"name": "a hybrid functional, starting from the crystal as relaxed in r²SCAN+rVV10", "program": "dft", "settings": {"hybrid": "r2SCANh"}, "run_in": "r²SCANh", "as_run": ["The DFT code calculated the crystal as relaxed in r²SCAN+rVV10, with no atom moved, in r²SCANh, which has 10% exact exchange at every range, with the rest of exchange and correlation from r²SCAN."], "in_general": "Bands and any moments are made self-consistent in the hybrid from the ground state's magnetic order, with atoms held and without spin–orbit coupling. The less a crystal screens, the more exact exchange it needs. In our tests against 125 nonmagnetic solids' measured gaps, HSE06 was mostly nearer where PBE0 gave under 5 eV, which averaged 0.5 too wide. PBE0 was nearer above. Beyond 6.5 eV both fell short. The DFT code gives the levels and the moments, and our own scripts find the band edges among them.", "caveats": ["Spin–orbit coupling, which is left out, may narrow this gap. In our tests on 266 insulators with bismuth, pooled over methods from PBE and r²SCAN to hybrids and G₀W₀, it took 0.45 eV off the gap in the median, and up to 1.7."]}, "notes": ["The DFT code calculated the crystal as relaxed in r²SCAN+rVV10, with no atom moved, in r²SCANh, which has 10% exact exchange at every range, with the rest of exchange and correlation from r²SCAN."], "values": {"band_gap_by_r²SCANh_in_eV": 2.65}, "structure": {"cell": {"a": 6.57, "b": 6.784, "c": 17.804, "beta": 108.32}, "sites": [["Rb", "4e", 0.225, 0.2505, 0.466], ["Bi", "4e", 0.2626, 0.2052, 0.2205], ["Ge", "4e", 0.2936, 0.7306, 0.8413], ["S", "4e", 0.0859, 0.7527, 0.4167], ["S", "4e", 0.0858, 0.6734, 0.7174], ["S", "4e", 0.4735, 0.5124, 0.1355], ["S", "4e", 0.5025, 0.0037, 0.1445]], "relaxed_in": "r²SCAN+rVV10", "starting_structure": "a measured one from the Crystallography Open Database"}, "notes_on_the_results": {"notes": ["Band gap (r²SCANh): 2.65 eV, indirect, from a point near k = (0.21, 0.17, −0.46) to the zone-boundary point k = (0.5, 0, 0). The least direct gap is 2.76 eV, at the zone-boundary point k = (0.5, 0, 0). Spin–orbit coupling, which is left out, may narrow this gap. In our tests on 266 insulators with bismuth, pooled over methods from PBE and r²SCAN to hybrids and G₀W₀, it took 0.45 eV off the gap in the median, and up to 1.7. r²SCAN+rVV10's own gap is 2.11 eV, and its least direct gap is 2.21 eV. Here k is in the reciprocal axes of the conventional cell."]}, "run_times": {"this_calculation": ["r²SCANh single point with band energies (28 atoms, 18 k-points, bands at 7 k-points): 48 s on 32 vCPUs (AMD EPYC)."]}}